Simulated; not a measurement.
{"formula": "CaGaN", "space_group": "P4/nmm", "property": "Seebeck coefficient against doping and temperature", "of": {"carriers": "electrons"}, "method": {"name": "Boltzmann equation at a constant relaxation time, on r²SCAN's bands with spin–orbit coupling", "program": "The DFT code and BoltzTraP2 26.3.1", "known_error": "In our tests on six undoped semimetals at 300 K, it had the wrong sign in four, and missed the measured coefficients by 9 to 177 μV/K. In later tests with the DFT code on ScAs and WSi₂, whose bands overlap by over 1 eV, it had the right signs, and missed their small coefficients by up to 7 μV/K. Our only test on a doped crystal whose bands overlap by over 0.1 eV in r²SCAN was Cu₃SbSe₄, which is really a semiconductor, and there it missed measured coefficients by up to 340 μV/K."}, "notes": ["Each mass is that of one parabolic band with as many electrons and the same conductivity or Seebeck coefficient. Those are of the electrons alone, and count the undoped crystal's own among them.", "The values without an axis are for grains of all orientations side by side.", "While one sign of carrier conducts, the coefficient depends on how the relaxation time changes with energy, and not on its length. The second set of values has scattering in proportion to the density of states, which in doped crystals missed measurements by more, nearly always falling short, and sometimes had the wrong sign. Among undoped semimetals it had the measured sign in CoSi, NbP, NbAs, TaAs and ScAs, but on r²SCAN's bands not in Fe₂VAl.", "Doping only moves the Fermi level in the static crystal's bands, which is crude at 10²¹ per cm³. Phonon drag and polarons are left out, and whether the crystal can be so doped or so heated isn't calculated."], "caution": "Some of these results are doubtful; see the notes after them.", "structure": {"origin_choice": 2, "cell": {"a": 3.562, "c": 7.503}, "sites": [["Ca", "2c", 0.25, 0.25, 0.1488], ["Ga", "2c", 0.25, 0.25, 0.5822], ["N", "2c", 0.25, 0.25, 0.8276]], "relaxed_in": "r²SCAN", "starting_structure": "a measured one from the Crystallography Open Database"}, "values": {"net_doping_per_cm3": [1e+18, 1e+19, 1e+20, 1e+21], "seebeck_coefficient_microvolt_per_K": {"300 K": [-6, -5, -5, -5], "600 K": [-11, -11, -11, -10], "900 K": [-17, -17, -16, -15]}, "seebeck_coefficient_with_scattering_by_density_of_states_microvolt_per_K": {"300 K": [-7, -7, -7, -7], "600 K": [-13, -13, -13, -13], "900 K": [-17, -17, -18, -18]}, "seebeck_coefficient_by_axis_microvolt_per_K": {"a": {"300 K": [-6, -6, -6, -5], "600 K": [-12, -12, -12, -11], "900 K": [-18, -18, -18, -16]}, "c": {"300 K": [3, 3, 3, 3], "600 K": [5, 5, 5, 6], "900 K": [4, 4, 5, 7]}}, "conductivity_over_relaxation_time_1e18_per_ohm_m_s": {"300 K": [360, 360, 370, 390], "600 K": [360, 360, 370, 390], "900 K": [360, 360, 370, 390]}, "conductivity_over_relaxation_time_by_axis_1e18_per_ohm_m_s": {"a": {"300 K": [510, 510, 510, 560], "600 K": [510, 510, 510, 560], "900 K": [510, 510, 510, 560]}, "c": {"300 K": [75, 75, 74, 71], "600 K": [75, 75, 74, 71], "900 K": [74, 74, 74, 71]}}, "undoped_seebeck_coefficient_microvolt_per_K": {"300 K": -6, "600 K": -11, "900 K": -17}, "undoped_seebeck_coefficient_with_scattering_by_density_of_states_microvolt_per_K": {"300 K": -7, "600 K": -13, "900 K": -17}, "undoped_seebeck_coefficient_by_axis_microvolt_per_K": {"a": {"300 K": -6, "600 K": -12, "900 K": -18}, "c": {"300 K": 3, "600 K": 5, "900 K": 4}}, "undoped_conductivity_over_relaxation_time_1e18_per_ohm_m_s": {"300 K": 360, "600 K": 360, "900 K": 360}, "undoped_conductivity_over_relaxation_time_by_axis_1e18_per_ohm_m_s": {"a": {"300 K": 510, "600 K": 510, "900 K": 510}, "c": {"300 K": 75, "600 K": 75, "900 K": 74}}, "undoped_carriers_of_each_sign_per_cm3": {"300 K": 3.2e+21, "600 K": 3.2e+21, "900 K": 3.2e+21}, "fermi_level_above_the_conduction_band_bottom_eV": {"300 K": [0.91, 0.92, 0.93, 1.03], "600 K": [0.92, 0.92, 0.93, 1.03], "900 K": [0.92, 0.92, 0.93, 1.03]}, "conductivity_mass_in_electron_masses": {"300 K": [0.42, 0.42, 0.43, 0.44], "600 K": [0.42, 0.42, 0.43, 0.44], "900 K": [0.43, 0.43, 0.43, 0.44]}, "seebeck_mass_in_electron_masses": {"300 K": [0.78, 0.78, 0.77, 0.74], "600 K": [0.78, 0.78, 0.77, 0.75], "900 K": [0.77, 0.77, 0.77, 0.75]}, "highest_power_factor_over_relaxation_time_1e10_W_per_m_K2_s": {"300 K": 1.1, "600 K": 4.5, "900 K": 10}, "doping_at_that_power_factor_per_cm3": {"300 K": 7e+20, "600 K": 1e+17, "900 K": 1e+17}, "seebeck_coefficient_at_that_power_factor_microvolt_per_K": {"300 K": -5, "600 K": -11, "900 K": -17}, "overlap_of_these_bands_eV": 3.35}, "ground_state": {"method": "r²SCAN", "program": "dft", "energy_above_hull_meV_per_atom": 0, "magnetic_order": "none"}, "notes_on_the_results": {"notes": ["The undoped crystal's own electrons and holes change the coefficient by 10 μV/K or more up to 10²¹ per cm³ at 300 K, up to 10²¹ at 600 K and up to 10²¹ at 900 K, and the second set's often at heavier doping and lower temperature too. Those values hang on the overlap, and on giving electrons and holes the same relaxation time. r²SCAN can close a real gap. HSE06 gives these bands no gap.", "The bands have an overlap of 3.35 eV, against an overlap of 3.34 eV without spin–orbit coupling. A narrow gap or an overlap can change much with the method, and these results with it.", "Within 0.3 eV of their bottom, the conduction bands have minima at a point near k = (0.48, 0.48, 0) (one valley). Here k is in the reciprocal axes of the conventional cell. Valleys with a barrier of under 15 meV between them count as one.", "BoltzTraP2 interpolated the bands from 780 k-points that symmetry leaves distinct, and misses further points in and around the overlap by about 5 meV.", "If the real crystal has a gap, even HSE06 may leave it too narrow or closed, since the structure was relaxed without one, which can move the bonds that set it.", "The undoped values hang on the overlap, and the coefficient above all on the assumption that electrons and holes have the same relaxation time.", "The highest power factor is sought among the dopings of 10¹⁷ to 10²¹ per cm³ that give the coefficient the carriers' own sign, and leave the Fermi level within 0.5 eV of the overlap. At 600 and 900 K it is still rising at one of those limits. At 300, 600 and 900 K its coefficient is under 100 μV/K in size, so the carriers' own conduction of heat would leave a poor thermoelectric."]}, "run_times": {"this_property": ["r²SCAN+SOC single point with band energies, 4 runs (6 atoms, 512 k-points): from 13 s (bands at 50 k-points) to 26 s (bands at 253 k-points) on 16 vCPUs (AMD EPYC), summing to 77 s.", "BoltzTraP2, band interpolation and Boltzmann transport (6 atoms, 10 bands, 780 irreducible k-points): 33 s on 4 vCPUs (AMD EPYC).", "BoltzTraP2, band interpolation and search for valleys (6 atoms, 10 bands, 780 irreducible k-points): 26 s on 4 vCPUs (AMD EPYC).", "Together these used 24 vCPU-minutes."]}}